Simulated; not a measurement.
{"series": "The I2 stacking fault on (0 0 0 1) in wurtzite Zn(1−x)Mg(x)O", "what_changes": "the composition", "about": "These values are gathered from the members' own records, and the series may have further members that aren't given here. A pair of members is compared in the methods that have both. The methods disagree on it if two put it in opposite orders, each by more than any stated margin, and it's otherwise too close to tell if one is within that margin. Signs are counted likewise. A percentage is null where the mean size is within the margin. Agreement between methods doesn't show that they're right.", "quantities": [{"quantity": "the fault's energy, in mJ/m²", "methods_and_checks": ["r²SCAN relaxed a member in our DFT code, with plane waves and PAW, and any other functional is a single point on that structure, scaled to its own volume but for HSE06 and TASK. The changes from the pure host missed their check against six measured alloys, of Cu, Ag, Ni and Ge. All fell, as measured, but five fell too far, and the median error was 91% (19 mJ/m²). In Cu that can take the energy below zero, where the measured ones stay positive. The one semiconductor was GeSi, whose measured change is within its own error. Real alloys needn't be random."], "members": [{"member": "x = 0", "r2SCAN": 67.8, "HSE06": 81.2, "PBEsol": 53.1}, {"member": "x = 0.083", "note": "Its 3 quasirandom cells span 0.1 mJ/m².", "r2SCAN": 76.6, "HSE06": 90.0, "PBEsol": 61.5}, {"member": "x = 0.167", "note": "Its 3 quasirandom cells span 0.2 mJ/m².", "r2SCAN": 87.3, "HSE06": 100.0, "PBEsol": 71.3}, {"member": "x = 0.333", "note": "Its 3 quasirandom cells span 0.4 mJ/m².", "r2SCAN": 114.0, "HSE06": 126.0, "PBEsol": 96.2, "r2SCAN in VASP": 112.0}], "agreement": {"margin": 3.0, "all methods": {"on_each_member's_sign": {"agree": 4, "disagree": 0}, "on_each_pair's_order": {"agree": 6, "disagree": 0}}, "HSE06 against r2SCAN": {"on_each_member's_sign": {"agree": 4, "disagree": 0}, "on_each_pair's_order": {"agree": 6, "disagree": 0}, "mean_difference": 12.9, "mean_absolute_difference_as_percent_of_the_mean_size": 14.9, "mean_absolute_difference_in_changes_between_members_as_percent_of_their_mean_size": 3.3}, "PBEsol against r2SCAN": {"on_each_member's_sign": {"agree": 4, "disagree": 0}, "on_each_pair's_order": {"agree": 6, "disagree": 0}, "mean_difference": -15.9, "mean_absolute_difference_as_percent_of_the_mean_size": 18.4, "mean_absolute_difference_in_changes_between_members_as_percent_of_their_mean_size": 6.8}}}]}